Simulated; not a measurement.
{"property": "capture of carriers at a defect's level", "host": "wurtzite AlN", "formula": "AlN", "space_group": "P6_3mc", "defect": "an interstitial H", "symbol": "H_i", "level": "(+1/0)", "method": "Every value is calculated by DFT, and not measured, in our plane-wave PAW DFT code. Each is under its method's name: the screened hybrid HSE06; DD-r²SCAN, which is r²SCAN with a share of 1/ε∞ = 0.236 of unscreened exact exchange; the middle-range hybrid HISS; or plain r²SCAN, whose gap is too narrow. The cell has 160 sites, on r²SCAN's lattice, with one mean-value k-point and smooth cutoffs centred on 480 eV (HSE06 and HISS) and 510 eV (DD-r²SCAN and r²SCAN). Each charge's start came from a search of many sites, shapes and spins in r²SCAN and HSE06, on an earlier build. HSE06 relaxed those starts. To find two states that a downhill path joins, one charge's structure is then given the other charge and relaxed. Each method relaxed both states at those spins, and followed each along the line through the minima, with closed shells kept unpolarised. Lower electronic states were searched for at both minima's structures, and not at the other points. The points take a looser SCF tolerance than the default, which moved a test's energy by under 0.2 meV. Where the carrier leaves its orbital on the defect, the difference of the two curves is extended as a straight line. Levels have Kumagai and Oba's correction (Phys. Rev. B 89, 195205), and count from that method's own band edges. The ions beyond the cell are added, as a second vibration that a point charge displaces, to the relaxation energies, Huang–Rhys factors, light, barriers and cross-sections. Cross-sections follow Alkauskas, Yan and Van de Walle (Phys. Rev. B 90, 075202), on each method's anharmonic curves. All take HSE06's electron–phonon coupling with the bands within 26 meV of the edge, uncorrected for the cell's charge, and a point charge's Sommerfeld factor at HSE06's harmonic mean mass. That analysis is by our own code. There is no spin–orbit coupling, dispersion term, vibrational entropy or narrowing of the gap by vibrations.", "lab_check": {"result": "This kind missed most of the marks that were set before it was compared with measurements. Only its levels passed. The figures are HSE06's, mostly for Si, Ge and GaN, and no gate oxide or silicon nitride was checked.", "levels": "Passed in HSE06 and DD-r²SCAN, and missed in the other two. 55 of 57 were found, and missed by 0.13 eV on average (10% of the gap), and by up to 0.67. DD-r²SCAN's missed by 0.13, HISS's by 0.18 and r²SCAN's by 0.28. Differences within a host missed by 0.14 eV, which is 90% of their mean size, though those over 0.2 eV had the right sign in 93% of pairs. The only three in oxides (Ga₂O₃ and ZnO) were all about 0.4 eV too shallow (34 to 71% of their depth). HSE06's gaps of GaN and AlN are 8% too narrow, and the other hybrids' 5 to 16% too wide. Oxides' gaps may be further off.", "relaxation_energies": "Missed. 20 were too large by 0.17 eV on average (53% of the measured mean), as an offset and not a factor, and the other hybrids' were larger still. In GaN about 0.07 eV of that comes from how the measured ones are defined. Changes within a host were good to 28%, and those over 0.1 eV had the right sign in 96% of pairs. Ten phonon energies were 37% too low, largely as they leave out the ions beyond the cell.", "light": "Missed. All 16 energies were too low, by 0.45 eV on average (17%; DD-r²SCAN's missed by 12% and HISS's by 11%) and by up to 1.3 in ZnO, though changes over 0.2 eV within a host all had the right sign. Ten widths in GaN were within 11% on average, but their order was unreliable.", "cross_sections": "Missed badly. 30 of 44 got a value. The 16 that release under three times their relaxation energy were off by a median factor of 10, and by up to 10⁵. The other 14 were off by a median factor of about 6,000, and by up to 10¹⁰ or more, nearly all too low, as were all 7 at attractive centres.", "barriers": "Missed. The cross-sections' own had a value for only 11, which missed by 0.02 eV on average, or as much as their size. Of the 16 classical barriers on the curves, 8 were under 0.1 eV, and the rest were 0.12 to 2.3 eV. So a high barrier or a small cross-section here doesn't show that the real capture is slow."}, "known_error": "A random sample, of 69 levels of 25 defects, was repeated in HSE06 in a cell about twice as large, at one k-point. In gaps over 2 eV the levels moved by 0.3% of the gap on average, the relaxation energies by 1.5% of their mean and the barriers by 5% of theirs. In narrower gaps those were 1.3%, 7% and 27%, the last mostly in a few cases. Cross-sections typically moved under twofold, but at worst by over 10⁵ (in Ge). By the later, fuller set of those repeats, about one in nine distances between the minima, and one in seven Huang–Rhys factors, moved by 10% or more. Searching 26 crossings in all coordinates changed their barriers by about 20% of their mean, and lowered 5 by over 0.1 eV. In a small cell, VASP's HSE06 repeated 172 sums of the two relaxation energies to 0.3% of their mean in the wider gaps, and to 0.5% in the narrower. In one more it ended in another electronic state, and was 55% higher. A barrier that rests on an extended curve is rough. Searching 61 defects again, with three times the random moves, found a lower state at 7 of their 183 stable charges (4%).", "definitions": "Q is the mass-weighted distance along the straight line from the higher charge's minimum (x = 0) to the lower's (x = 1). A charge's relaxation energy is its energy at the other's structure above its own minimum. Its phonon energy is from the cell's curvature along Q about that minimum, and its Huang–Rhys factor counts the phonons in its relaxation. A barrier on the curves is the least classical energy at which the two states meet, with the carrier at its band's edge. Tunnelling or a crossing off the line can make a real activation energy far lower, and a repulsive centre's field adds to it. Marcus's is (released − λ)²/4λ, for the mean relaxation energy λ, where the two are within twofold. A capture is inverted if it releases more than the final charge's relaxation energy. Light's energies are vertical ones, between the level and that band's edge. They're given where they lie in the gap and both charges keep the carrier on the defect, and don't show that it glows. A width is at half height, for a Gaussian. It takes one vibration along the line for all those in the cell, and so is narrower than they would give wherever soft and stiff ones both take part. A cross-section is for direct capture by many phonons alone, into one final structure, and is the coefficient over √(3kT/m), with the density-of-states mass. It leaves out capture through excited or hydrogen-like states, other vibrations, Auger capture and light, so a real one can be far larger. The carrier is taken to be in its band, though many oxides trap holes by themselves. A host's atom between the sites, with an empty site beside it, has sometimes just swung aside by about 1 Å, with its bonds whole. A small v is a vacancy.", "notes_with_values_in_HSE06_unless_they_name_another_method": ["Some of these results are doubtful; see the notes after them."], "band_gap_eV": {"HSE06": 5.59, "DD-r²SCAN": 6.65, "HISS": 6.62, "r²SCAN": 4.91}, "level_above_valence_band_eV": {"HSE06": 3.94, "DD-r²SCAN": 4.42, "HISS": 4.55, "r²SCAN": 3.23}, "distance_between_the_minima_u½Å": {"HSE06": 1.93, "DD-r²SCAN": 1.92, "HISS": 1.91, "r²SCAN": 1.96}, "longest_move_of_an_atom_Å": {"HSE06": 1.0, "DD-r²SCAN": 1.01, "HISS": 1.0, "r²SCAN": 1.04}, "part_of_each_relaxation_energy_from_ions_beyond_the_cell_eV": 0.2, "states": [{"charge": 1, "net_spin_μB": 0, "structure_in_HSE06": "One H lies between the sites, with 1 N at 1.03 Å.", "relaxation_energy_eV": {"HSE06": 3.54, "DD-r²SCAN": 3.75, "HISS": 4.04, "r²SCAN": 3.22}, "phonon_energy_meV": {"HSE06": 223, "DD-r²SCAN": 233, "HISS": 238, "r²SCAN": 219}, "Huang_Rhys_factor": {"HSE06": 17.0, "DD-r²SCAN": 17.0, "HISS": 18.0, "r²SCAN": 16.0}}, {"charge": 0, "net_spin_μB": 1, "structure_in_HSE06": "One H lies between the sites, with 3 Al at 1.97 Å and 6 N at 2.11 to 2.33 Å.", "relaxation_is_a_rough_one_from_an_extended_curve_in": "HSE06, DD-r²SCAN, HISS and r²SCAN", "relaxation_energy_eV": {"HSE06": 2.6, "DD-r²SCAN": 2.59, "HISS": 2.59, "r²SCAN": 2.66}, "phonon_energy_meV": {"HSE06": 70, "DD-r²SCAN": 71, "HISS": 73, "r²SCAN": 69}, "Huang_Rhys_factor": {"HSE06": 36.0, "DD-r²SCAN": 36.0, "HISS": 35.0, "r²SCAN": 38.0}}], "electron_capture": {"reaction": "H_i(+1) + e⁻ → H_i(0)", "centre": "attractive", "energy_released_eV": {"HSE06": 1.66, "DD-r²SCAN": 2.23, "HISS": 2.07, "r²SCAN": 1.67}, "barrier_rests_on_an_extended_curve_in": "HSE06, DD-r²SCAN, HISS and r²SCAN", "barrier_on_the_curves_eV": {"DD-r²SCAN": 0.04, "HISS": 0.08}, "Marcus's_barrier_eV": {"HSE06": 0.16, "DD-r²SCAN": 0.07, "HISS": 0.12, "r²SCAN": 0.14}, "absorbed_light_that_frees_the_carrier_eV": {"HSE06": 5.2, "DD-r²SCAN": 5.98, "HISS": 6.11, "r²SCAN": 4.9}, "doubts_on_the_cross_section": "An attractive centre often captures much faster through its hydrogen-like states.", "direct_multiphonon_cross_section_at_300_K_cm²": {"HSE06": 6.8e-15, "DD-r²SCAN": 1.2e-13, "HISS": 6.5e-14, "r²SCAN": 5.3e-15}, "its_range_among_the_hybrids_in_decades": 1.2, "in_HSE06": {"coupling_eV_per_u½Å": 0.077, "coupling_taken_at": "H_i(0)", "Sommerfeld_factor_at_300_K": 11.0, "coefficient_at_300_K_cm³_per_s": 1.4e-07, "cross_section_cm²": {"150 K": 1.3e-14, "450 K": 5e-15}, "its_activation_energy_near_300_K_eV": -0.02}}, "hole_capture": {"reaction": "H_i(0) + h⁺ → H_i(+1)", "centre": "neutral", "energy_released_eV": {"HSE06": 3.94, "DD-r²SCAN": 4.42, "HISS": 4.55, "r²SCAN": 3.23}, "barrier_on_the_curves_eV": {"DD-r²SCAN": "not found, as the level stops moving", "HISS": "not found, as the level stops moving", "r²SCAN": 0.0}, "Marcus's_barrier_eV": {"HSE06": 0.06, "DD-r²SCAN": 0.12, "HISS": 0.11, "r²SCAN": 0.01}, "emitted_light_eV": {"HSE06": 0.4, "DD-r²SCAN": 0.67, "HISS": 0.51}, "doubts_on_the_cross_section": "In HSE06 the curves cross close to the minimum at which the coupling was taken, where a coupling that is linear in the move vanishes, so the cross-section may be off tenfold or more, mostly by being too small.", "direct_multiphonon_cross_section_at_300_K_cm²": {"HSE06": 2.9e-17}, "in_HSE06": {"coupling_eV_per_u½Å": 0.034, "coupling_taken_at": "H_i(0)", "Sommerfeld_factor_at_300_K": 1.0, "coefficient_at_300_K_cm³_per_s": 2.7e-10, "cross_section_cm²": {"150 K": 3.6e-17, "450 K": 3e-17}, "its_activation_energy_near_300_K_eV": 0.0}}, "agreement_between_methods": {"the_level_lies": {"in the gap's upper half": "HSE06, DD-r²SCAN, HISS and r²SCAN"}, "the_lower_barrier_on_the_curves_is": {"the hole's": "HSE06 and r²SCAN"}, "the_electron's_capture_is": {"not inverted": "HSE06, DD-r²SCAN, HISS and r²SCAN"}, "the_hole's_capture_is": {"inverted": "HSE06, DD-r²SCAN, HISS and r²SCAN"}, "range_of_λ_among_the_hybrids_as_percent_of_its_mean": 8}, "atoms_in_HSE06": {"orbital_that_takes_the_carrier": "By Löwdin's projections at x = 0.44 and one k-point, which can make like atoms differ, it has 39% on H1 (mostly s), 20% on N1 (mostly p) and 5% on Al6 (mostly p), and 2% on the half of the atoms that is furthest from the defect.", "bonds_and_near_distances_that_change_most_Å_from_+1_to_0": ["N1–H1 1.033 → 2.106", "Al6–N1 2.024 → 1.884", "Al1–N1 2.004 → 1.897", "Al2–N1 2.002 → 1.896", "Al3–N1 2.027 → 1.924", "N7–Al3 1.840 → 1.895"], "columns": "atom | place at x = 0, in Å from the defect's middle | move to x = 1, in Å | moments at x = 0 and 1, in μB | Bader charges likewise", "nearest_atoms": ["H1 | 0.00 0.00 0.00 | 0.61 0.35 -0.71 | 0.00 0.32 | 0.37 -0.22", "N1 | -0.85 -0.50 0.30 | -0.10 -0.06 0.07 | 0.00 0.07 | -2.13 -2.44", "Al1 | -0.99 1.37 1.01 | 0.04 -0.12 -0.06 | 0.00 0.01 | 2.48 2.48", "Al2 | 0.70 -1.55 1.01 | -0.09 0.10 -0.06 | 0.00 0.01 | 2.48 2.48", "Al3 | -0.97 -0.57 -1.72 | 0.04 0.03 0.17 | 0.00 0.05 | 2.48 2.48", "N2 | 0.59 2.12 0.35 | 0.02 0.03 0.02 | 0.00 0.07 | -2.47 -2.44", "N3 | 2.14 -0.56 0.35 | 0.03 0.00 0.02 | 0.00 0.07 | -2.47 -2.44", "N4 | -0.95 1.24 -2.15 | -0.01 0.01 -0.01 | 0.00 0.05 | -2.48 -2.46", "N5 | 0.61 -1.45 -2.15 | 0.00 -0.02 -0.01 | 0.00 0.05 | -2.48 -2.46", "Al4 | 0.61 2.15 -1.56 | 0.00 -0.02 0.01 | 0.00 0.05 | 2.48 2.48", "Al5 | 2.17 -0.56 -1.56 | -0.02 0.01 0.01 | 0.00 0.05 | 2.48 2.48", "Al6 | -2.52 -1.46 0.94 | 0.01 0.00 0.01 | 0.00 0.01 | 2.49 2.48", "N6 | 2.16 1.24 -2.14 | 0.03 0.02 -0.02 | 0.00 0.05 | -2.48 -2.45", "N7 | -2.52 -1.46 -2.16 | 0.03 0.02 0.02 | 0.00 0.00 | -2.48 -2.48"]}, "curves_in_HSE06": {"columns": "x | Q in u½Å | the cell's energy in eV above its own minimum, of H_i(+1) | of H_i(0). Brackets mark a point that the curve leaves out, as one charge's electrons are changing their state there or before it, and a dash one that wasn't obtained.", "points": ["-0.28 | -0.54 | 2.648 | (4.672)", "-0.22 | -0.42 | 1.441 | (3.463)", "-0.15 | -0.30 | 0.632 | (2.650)", "-0.10 | -0.19 | 0.241 | (2.251)", "0.00 | 0.00 | 0.000 | (1.933)", "0.11 | 0.21 | 0.194 | (1.678)", "0.22 | 0.43 | 0.624 | 1.341", "0.33 | 0.64 | 1.137 | 0.994", "0.44 | 0.86 | 1.649 | 0.683", "0.56 | 1.07 | 2.115 | 0.430", "0.67 | 1.29 | 2.515 | 0.239", "0.78 | 1.50 | 2.848 | 0.106", "0.89 | 1.72 | 3.120 | 0.026", "1.00 | 1.93 | 3.342 | 0.000", "1.25 | 2.43 | 3.751 | 0.148", "1.51 | 2.92 | 4.164 | 0.605", "1.77 | 3.43 | (4.607) | 1.403", "2.05 | 3.96 | (4.911) | 2.582"]}, "host_crystal": {"primitive_cell_Å": ["3.1071 0.0000 0.0000", "-1.5536 2.6908 0.0000", "0.0000 0.0000 4.9789"], "supercell_matrix": [[-4, 0, 0], [1, -2, 2], [2, 5, 0]], "nearest_image_Å": 12.4, "means_over_directions_in_r²SCAN": {"optical_permittivity": 4.24, "static_permittivity": 8.23, "mean_longitudinal_optical_phonon_meV": 113}, "masses_of_one_band_and_valley_in_HSE06": {"electron": {"density_of_states": 0.3, "harmonic_mean": 0.3}, "hole": {"density_of_states": 1.6, "harmonic_mean": 0.64}}}, "notes_on_the_results": {"notes_with_values_in_HSE06_unless_they_name_another_method": ["This H_i(+1) lies 0.13 eV above the lowest that was found at that charge, and so is metastable. The level between the two charges' lowest states is at 4.07 eV from the valence band's edge.", "H_i(0) is never the lowest charge (a negative U), by at least 0.84 eV: +1 and -1 are equal at 3.23 eV from the valence band's edge.", "In HSE06 and r²SCAN the curves leave out one or more points at or between the minima, from where the energy or slope breaks from their trend, so barriers beyond that are less sure.", "In HSE06, DD-r²SCAN, HISS and r²SCAN an atom moves by over 0.6 Å, so one straight vibration describes the change only roughly.", "In DD-r²SCAN and HISS the level stops moving along the line before it reaches the valence band. An excited state, which an extended curve may follow, or other motions could still take it there, so this doesn't show that holes are captured slowly."]}, "run_times": ["HSE06 relaxation and search for lower electronic states in our DFT code, 4 runs (161 atoms): 15 to 25 s each on one H200.", "HSE06 in our DFT code: both charges' relaxations, the points of both curves, and the searches for lower electronic states (161 atoms): 156 s on one H200.", "HSE06 relaxation of the perfect supercell, and band edges in the primitive cell, in our DFT code (160 atoms): 16 s on one H200.", "HSE06 electron–phonon couplings with the band edges in our DFT code (161 atoms): 54 s on one H200.", "DD-r²SCAN in our DFT code: both charges' relaxations, the points of both curves, and the searches for lower electronic states (161 atoms): 181 s on one H200.", "DD-r²SCAN relaxation of the perfect supercell, and band edges in the primitive cell, in our DFT code (160 atoms): 17 s on one H200.", "HISS in our DFT code: both charges' relaxations, the points of both curves, and the searches for lower electronic states (161 atoms): 188 s on one H200.", "HISS relaxation of the perfect supercell, and band edges in the primitive cell, in our DFT code (160 atoms): 34 s on one H200.", "r²SCAN in our DFT code: both charges' relaxations, the points of both curves, and the searches for lower electronic states (161 atoms): 421 s on 32 vCPUs (AMD EPYC).", "r²SCAN relaxation of the perfect supercell, and band edges in the primitive cell, in our DFT code (160 atoms): 12 s on one H200."]}